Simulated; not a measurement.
{"property": "binding energies and charge levels of a defect pair", "host": "wurtzite GaN", "formula": "GaN", "space_group": "P6_3mc", "defect": "As on a site of N next to S on a site of N", "symbol": "As_N–S_N", "method": "The defects' values and the gaps are calculated by DFT, and not measured. The main ones are the hybrid HSE06's, with r²SCAN's beside them where those were obtained. The program is the DFT code, a plane-wave PAW code, at 420 eV, with one mean-value k-point in each supercell. In every functional the cell is held at r²SCAN's lattice, and the host's sites and the distances between them are r²SCAN's. At each charge r²SCAN relaxed many starts in the small cell (sites, bonds made or broken, spins and random moves), and the best of those in the main cell. HSE06 then relaxed the best few at the charges that might be stable, with further starts where a carrier might settle on one atom. Charged cells have Kumagai and Oba's correction (Phys. Rev. B 89, 195205), by our own code, with the static permittivity. Band edges are the perfect crystal's in the same functional, a hybrid's from a coarse mesh plus r²SCAN's change to a fine one, and they aren't shifted to the measured gap. As a check of the size, r²SCAN's lowest structures were relaxed again in the large cell. There is no spin–orbit coupling, dispersion term or vibrational energy. Each run's spin is collinear and fixed. Open shells with no net spin were tried only on dangling bonds in a covalent crystal, or where some moments had turned over by themselves. Holes on separate anions were mostly tried only with parallel spins, so their net spin is undecided.", "known_error": "Against 60 measured levels of pairs, most of them in Si and none a deep one in an oxide, this method's HSE06 missed by 0.09 eV on average and by at most 0.42, so close levels or spins may be in the wrong order, and 14 of the 60 came out metastable or at or beyond a band's edge. Against 18 measured binding energies HSE06 missed by 0.21 eV on average and by at most 0.74, nearly always binding too strongly. Other functionals' values weren't checked against measurements. Levels in wide-gap oxides and nitrides are probably less sure, since they move with the share of exact exchange. The large cell moved about 95% of r²SCAN's levels and bindings by 0.09 eV or less, though it tends to move a layered host's further. Searching 61 defects again, with three times the random moves, found a lower state in HSE06 for 5 of them, by 0.2 to 0.5 eV, and at 7 of 183 stable charges.", "definitions": "The two parts are nearest neighbours of their kinds of site, and an interstitial lies beside its partner or on an atom beside it. A binding energy is the separate parts' energy less the pair's, so it's positive where they attract. At a fixed charge the parts share it in the cheapest way that their counted states allow, which may leave a hole (h⁺) or an electron (e⁻) to the crystal. At a given Fermi level each has its own stable charge, and electrons come and go at that level. A neutral defect is the lowest of its neutral state and its charged ones with their carriers given to the crystal, at the band's edge or self-trapped. Each charge has the lowest sites, shape and spin that were found for it, so a level may join states on unlike sites. Levels are thermodynamic. Stable charges, structures and unlabelled values are HSE06's. A level at or just beyond an edge is of a localised state, and may lie inside the real gap, above all where HSE06's is too narrow. Another functional's values are for the same charges, from its own valence band, and may lie outside its own gap. They're left out where no such state was obtained in it, or its lowest isn't counted. A state isn't counted if a carrier has over 30% of its weight spread on the far half of the atoms, so shallow, hydrogen-like levels are missing, and such a donor or acceptor shows as charged across the gap. Nor is one in which the host breaks down at an extreme charge, by joining its anions with more holes than the parts bring or by further atoms leaving their sites, though most that have a milder charge's shape do count, as do most pairs with v_O at +2. Such states weren't searched in full. A state's energy is its cell's less the perfect cell's, with its electrons exchanged at the valence band's top and no reservoir for its atoms. Its nearest atoms are in Å from its middle. An atom's moment is the spin in its share of the cell, which can be a neighbour's dangling bond's. A small v is a vacancy.", "notes_with_values_in_HSE06_unless_they_name_another_method": [], "band_gap_eV": {"HSE06": 3.2, "r2SCAN": 2.35}, "binding_energies": {"at_fixed_charge": [{"reaction": "As_N(+1) + S_N(+1) → As_N–S_N(+2)", "binding_eV": {"HSE06": -0.26, "r2SCAN": -0.29, "r2SCAN_in_the_large_cell": -0.25}}, {"reaction": "As_N(0) + S_N(+1) → As_N–S_N(+1)", "binding_eV": {"HSE06": -0.03, "r2SCAN": -0.03, "r2SCAN_in_the_large_cell": 0.0}}], "by_fermi_level_in_HSE06": [{"fermi_level": "the valence band's top", "reaction": "As_N(+1) + S_N(+1) → As_N–S_N(+2)", "binding_eV": {"HSE06": -0.26}}, {"fermi_level": "mid-gap", "reaction": "As_N(0) + S_N(+1) → As_N–S_N(+1)", "binding_eV": {"HSE06": -0.03}}, {"fermi_level": "the conduction band's bottom", "reaction": "As_N(0) + S_N(+1) → As_N–S_N(+1)", "binding_eV": {"HSE06": -0.03}}], "between_neutral_defects_in_HSE06": {"binding_eV": {"HSE06": -0.03}, "with_their_carriers_in_the_crystal": ["As_N–S_N(+1)", "S_N(+1)"]}, "further_apart_in_r2SCAN": {"charge": 1, "about": "Some pairings beyond nearest neighbours, on the nearest pair's kinds of site, each relaxed once at its spin, with no search. A negative energy means that it's bound more strongly.", "pairings": [{"sites_apart_Å": 4.5, "energy_above_the_nearest_pair_eV": {"r2SCAN": -0.07}}, {"sites_apart_Å": 4.5, "energy_above_the_nearest_pair_eV": {"r2SCAN": -0.06}}, {"sites_apart_Å": 4.5, "energy_above_the_nearest_pair_eV": {"r2SCAN": -0.04}}]}}, "stable_charges_in_HSE06": [2, 1], "charge_transition_levels": [{"transition": "(+2/+1)", "above_valence_band_eV": {"HSE06": 0.17, "r2SCAN": -0.2, "r2SCAN_in_the_large_cell": -0.2}, "below_conduction_band_in_HSE06_eV": 3.02}], "parts_alone": {"As_N": {"stable_charges_in_HSE06": [1, 0], "charge_transition_levels": [{"transition": "(+1/0)", "above_valence_band_eV": {"HSE06": 0.4, "r2SCAN": 0.06, "r2SCAN_in_the_large_cell": 0.05}, "below_conduction_band_in_HSE06_eV": 2.79}]}, "S_N": {"stable_charges_in_HSE06": [1], "charge_transition_levels": []}}, "states": [{"method": "HSE06", "charge": 5, "stable_for_fermi_levels_eV": null, "net_spin_μB": 0, "structure": "One As lies between the sites, with 2 N at 1.90 to 2.00 Å and 3 Ga at 2.26 to 2.65 Å. One S lies on a 4-fold site of N, with 4 Ga at 2.26 to 2.30 Å. A 4-fold site of N is empty, 1.04 Å from the As and 3.00 Å from the S. Those two atoms are 3.54 Å apart. Of the host's other atoms, these have drawn together: Ga–N from 3.23 to 2.14 Å, Ga–Ga from 3.18 to 2.64 Å and Ga–Ga from 3.18 to 2.64 Å. Of the host's other atoms, these have drawn apart: N–Ga from 1.95 to 2.85 Å.", "energy_eV": {"HSE06": -4988.69}, "of_which_Kumagai_Oba_correction_eV": 4.519}, {"method": "HSE06", "charge": 4, "stable_for_fermi_levels_eV": null, "net_spin_μB": 1, "structure": "One As lies 0.58 Å from a 4-fold site of N, with 1 N at 1.95 Å and 4 Ga at 2.32 to 2.58 Å. One S lies on a 4-fold site of N, with 4 Ga at 2.26 to 2.29 Å. Those two atoms are 3.51 Å apart. Of the host's other atoms, these have drawn together: Ga–N from 3.23 to 2.13 Å, Ga–Ga from 3.18 to 2.63 Å and Ga–Ga from 3.18 to 2.64 Å. Of the host's other atoms, these have drawn apart: N–Ga from 1.95 to 3.02 Å. Its largest moments, in μB, are 0.46 on As.", "energy_eV": {"HSE06": -4989.267}, "of_which_Kumagai_Oba_correction_eV": 3.046}, {"method": "HSE06", "charge": 3, "stable_for_fermi_levels_eV": null, "net_spin_μB": 0, "structure": "One S lies 0.43 Å from a 4-fold site of N, with 4 Ga at 2.32 to 2.62 Å and 1 As at 2.41 Å. One As lies 0.38 Å from a 4-fold site of N, with 4 Ga at 2.32 to 2.65 Å and 1 S at 2.41 Å. Those two atoms are 2.41 Å apart.", "energy_eV": {"HSE06": -4989.781}, "of_which_Kumagai_Oba_correction_eV": 1.937}, {"method": "HSE06", "charge": 2, "stable_for_fermi_levels_eV": [0.0, 0.17], "net_spin_μB": 1, "structure": "One S lies on a 4-fold site of N, with 4 Ga at 2.26 to 2.29 Å. One As lies on a 4-fold site of N, with 4 Ga at 2.29 to 2.38 Å. Those two atoms are 3.15 Å apart. Its largest moments, in μB, are 0.42 on As.", "energy_eV": {"HSE06": -4990.092}, "of_which_Kumagai_Oba_correction_eV": 0.979, "nearest_atoms": ["S -1.57 0.02 0.02", "As 1.57 -0.02 -0.02", "Ga 0.01 1.33 0.98", "Ga -1.61 -2.11 0.81", "Ga -3.45 1.07 0.78", "Ga 1.57 -2.15 0.83", "Ga -1.61 0.03 -2.27", "Ga 1.58 0.03 -2.32", "Ga 3.45 1.14 0.85"]}, {"method": "HSE06", "charge": 1, "stable_for_fermi_levels_eV": [0.17, 3.2], "net_spin_μB": 0, "structure": "One S lies on a 4-fold site of N, with 4 Ga at 2.23 to 2.28 Å. One As lies on a 4-fold site of N, with 4 Ga at 2.24 to 2.27 Å. Those two atoms are 3.29 Å apart.", "energy_eV": {"HSE06": -4989.917}, "of_which_Kumagai_Oba_correction_eV": 0.338, "nearest_atoms": ["S -1.64 0.01 0.01", "As 1.64 -0.01 -0.01", "Ga -3.45 1.07 0.77", "Ga 0.02 1.24 0.91", "Ga 3.46 1.07 0.79", "Ga 1.60 -2.12 0.80", "Ga -1.57 -2.11 0.78", "Ga 1.61 0.02 -2.28", "Ga -1.58 0.02 -2.27"], "next_state_found": {"method": "HSE06", "higher_by_eV": {"HSE06": 0.07}, "net_spin_μB": 0, "structure": "One As lies on a 4-fold site of N, with 4 Ga at 2.24 to 2.27 Å. One S lies on a 4-fold site of N, with 4 Ga at 2.24 to 2.27 Å. Those two atoms are 3.29 Å apart."}}], "search": {"charges_tried": [-1, 0, 1, 2, 3, 4, 5], "r2SCAN_relaxations_in_the_small_cell": 392, "r2SCAN_relaxations_in_the_main_cell": 42, "HSE06_relaxations": 19}, "host_crystal": {"lattice": "relaxed in r²SCAN", "primitive_cell_Å": ["3.1830 0.0000 0.0000", "-1.5915 2.7566 0.0000", "0.0000 0.0000 5.1833"], "atoms_Å": ["Ga 0.0000 1.8377 0.0001", "Ga 1.5915 0.9189 2.5917", "N 0.0000 1.8377 1.9530", "N 1.5915 0.9189 4.5447"], "static_permittivity_in_r2SCAN_xx_yy_zz": [9.6, 9.6, 10.6], "supercells": {"small": {"atoms": 72, "nearest_image_Å": 9.9}, "main": {"atoms": 156, "nearest_image_Å": 12.6, "matrix": [[3, -1, 1], [-2, -3, 2], [1, -2, -2]], "k_point": [0.23, 0.27, 0.25]}, "large": {"atoms": 312, "nearest_image_Å": 16.4}}}, "run_times": ["search of many r²SCAN relaxations, four at a time, in the small cell, 10 runs (72 atoms): 372 to 1,351 s each on 16 vCPUs (AMD EPYC, Intel Xeon).", "r²SCAN relaxation, in the main cell, 47 runs: 49 to 307 s each on 8 vCPUs (AMD EPYC, Intel Xeon).", "HSE06 band edges, in the primitive cell (4 atoms): 11 s on 32 vCPUs (AMD EPYC).", "r²SCAN band edges, in the primitive cell, 2 runs (4 atoms): 6 to 9 s each on 32 vCPUs (AMD EPYC).", "HSE06 relaxation, in the main cell, 20 runs: 6 to 24 s each on one H100.", "r²SCAN relaxation, in the large cell: 58 s on 32 vCPUs (AMD EPYC).", "r²SCAN relaxation, in the large cell, 2 runs: 6 to 10 s each on one H100."]}